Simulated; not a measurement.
{"material": "ZrGe₂ on AlN(000-1)", "family": "contacts to nitride semiconductors", "design": {"semiconductor": "AlN", "face": "(000-1)", "contact": "ZrGe2"}, "name": "ZrGe₂ on AlN(000-1)", "semiconductor": "AlN", "semiconductor_face": "(000-1)", "contact": "ZrGe2", "contact_structure": "C49", "contact_space_group": "Cmcm", "spin": "none, so any magnetic order is left out", "terminating_element": null, "segregated_element": null, "method": "Periodic cells of alternating semiconductor and contact, each with two interfaces and its own orientation of the contact, which takes the strain. The learned potential PET-MAD chose each cell's endings and arrangement. Our DFT code then relaxed all but the semiconductor's middle in r²SCAN (PAW, 480 eV). A barrier joins r²SCAN's Fermi level to the bulk's HSE06 band edges through the electrostatic potential in that middle, with spin–orbit coupling in the valence edge. It is the named face's, and the interface energy is the mean of that face's and the opposite one's. The interface energy is against the bulk semiconductor and the strained contact, whose strain energy is the learned potential's, at the chemical potentials given, which are in the middle of any range that is left free, and against the pure element for any added atoms. That with no reservoir has each cell at the potentials that favour it least, of those that the two crystals allow. A relaxation has settled once its forces are under 0.12 eV/Å and the next step promises under 0.03 eV, or once they are under 0.35 eV/Å and two steps have gained under 0.03 eV.", "check_against_measurements": {"summary": "This method failed its comparison with measurements on such contacts. Against published electron barriers of 13 contacts on GaN and AlN, it was 1.16 eV off (root mean square), though studies of n-type and p-type layers differ by more than that among themselves. Within one study, the difference between two contacts was 1.00 eV off, which is worse than the 0.42 eV of predicting none. AlGaN₂, BN, most compounds and interface energies are unchecked. That comparison came before the search was made to favour stoichiometric faces, and a rerun of most of its cases was still worse than predicting none. The calculated gaps of GaN and AlN are 3.15 and 5.61 eV, against a measured 3.43 (Liu et al., MRS Proceedings) and 6.02 (Physical Review B 82, 075208, 2010). So these values are this method's, and aren't known to be a real contact's.", "properties": {}}, "notes": ["with one cell, the barrier is that of the arrangement found, and another search could give a different one", "on this polar face the barrier is rough, as the potential's slope in the semiconductor's middle is followed in a straight line to the face", "every interface is clean and at 0 K; the search lets the outer 3 to 4 Å of each crystal mix, which for a reactive metal can take up most or all of the contact, as that may be only 11 Å thick", "the search is short and can miss the lowest arrangement, and the barriers have no image lowering or band bending", "the k-mesh is shifted to leave out the zone's centre, so states at a band's very edge aren't sampled; a negative barrier means that the Fermi level lies in the band, and its size is rough", "VASP supplied the band edges' small steps from the k-mesh to the true extrema, and the spin–orbit shift", "in choosing the cells, any more or less N than a stoichiometric face has was priced at whichever end of the semiconductor's range of chemical potentials favours it least", "the search could add or remove outer atoms, so the element that meets the contact needn't be the one that usually ends this face"], "electron_barrier_eV": 2.29, "hole_barrier_eV": 3.32, "hse06_band_gap_eV": 5.61, "interface_energy_J_per_m2": 1.76, "interface_energy_with_no_reservoir_J_per_m2": 2.03, "values_are": "means over the cells", "cells_without_a_result": 0, "barrier_standard_error_eV": 0.27, "barrier_standard_error_is": "from the 0.27 eV by which such a contact's cells usually scatter", "chemical_potentials_against_the_elements_eV": {"Al": -1.63, "N": -1.63, "Zr": -0.94, "Ge": -0.47}, "cells": [{"contact_face": "(010)", "contact_strains_percent": [0.4, -3.5], "area_angstrom2": 41.8, "formula": "Al45Ge27N45Zr15", "electron_barrier_eV": 2.29, "hole_barrier_eV": 3.32, "interface_energy_J_per_m2": 1.76, "rough_electron_barrier_at_the_opposite_face_eV": 2.73, "k_mesh": [6, 4, 1], "largest_force_eV_per_angstrom": 0.104, "relaxation_settled": true, "thickest_mixed_layer_angstrom": 0.0, "contact_atoms": 42, "contact_atoms_over_3.6_angstrom_from_the_semiconductors": 30, "structure_from_the_learned_potential": {"lattice_angstrom": [[4.659, 2.69, 0.0], [-6.212, 5.38, 0.0], [0.52, -1.421, 41.265]], "species": ["Ge", "Ge", "Ge", "Ge", "Ge", "Ge", "Zr", "Zr", "Zr", "Ge", "Ge", "Ge", "Al", "Al", "Al", "Al", "Al", "N", "N", "N", "N", "N", "Al", "Al", "Al", "Al", "Al", "N", "N", "N", "N", "N", "Al", "Al", "Al", "Al", "Al", "N", "N", "N", "N", "N", "Al", "Al", "Al", "Al", "Al", "N", "N", "N", "N", "N", "Al", "Al", "Al", "Al", "Al", "N", "N", "N", "N", "N", "Al", "Al", "Al", "Al", "Al", "N", "N", "N", "N", "N", "Al", "Al", "Al", "Al", "Al", "N", "N", "N", "N", "N", "Al", "Al", "Al", "Al", "Al", "N", "N", "N", "N", "N", "Al", "Al", "Al", "Al", "Al", "N", "N", "N", "N", "N", "Zr", "Zr", "Zr", "Ge", "Ge", "Ge", "Ge", "Ge", "Ge", "Zr", "Zr", "Zr", "Ge", "Ge", "Ge", "Ge", "Ge", "Ge", "Zr", "Zr", "Zr", "Ge", "Ge", "Ge", "Ge", "Ge", "Ge", "Zr", "Zr", "Zr"], "cartesian_positions_angstrom": [[-1.416, 7.264, -15.684], [1.169, 2.779, -15.686], [-3.743, 5.914, -15.682], [-0.124, 5.015, -15.685], [-2.448, 3.67, -15.671], [-1.159, 1.438, -15.669], [2.952, 2.318, -13.511], [-4.29, 4.102, -13.512], [-0.615, 3.243, -13.472], [-1.986, 5.45, -12.654], [0.615, 0.951, -12.657], [1.775, 4.621, -12.492], [1.544, 2.713, -10.33], [0.018, 5.358, -10.327], [-1.62, 2.651, -10.257], [-3.076, 5.39, -10.242], [0.025, 0.019, -10.246], [-0.041, 3.561, -9.724], [-1.513, 6.291, -9.672], [1.586, 0.924, -9.672], [-3.131, 3.601, -9.641], [3.106, 3.556, -9.644], [-0.01, 3.581, -7.766], [-1.538, 6.278, -7.744], [1.561, 0.908, -7.744], [-3.115, 3.589, -7.734], [3.103, 3.577, -7.736], [-1.556, 2.687, -7.181], [-0.0, 5.366, -7.175], [1.542, 2.695, -7.177], [-3.099, 5.388, -7.177], [-6.202, 5.381, -7.177], [-3.103, 5.382, -5.263], [-1.552, 2.689, -5.267], [-0.0, 5.375, -5.263], [0.004, 0.0, -5.264], [1.549, 2.691, -5.264], [1.555, 0.898, -4.687], [-3.106, 3.586, -4.69], [-1.551, 6.276, -4.687], [3.106, 3.584, -4.69], [-0.003, 3.584, -4.684], [1.553, 0.897, -2.781], [-3.106, 3.586, -2.781], [-1.553, 6.276, -2.781], [3.106, 3.586, -2.781], [0.0, 3.586, -2.781], [-3.106, 5.38, -2.193], [-1.553, 2.69, -2.193], [0.0, 5.38, -2.193], [0.0, 0.0, -2.193], [1.553, 2.69, -2.193], [-3.106, 5.38, -0.294], [-1.553, 2.69, -0.294], [0.0, 5.38, -0.294], [0.0, 0.0, -0.294], [1.553, 2.69, -0.294], [1.553, 0.897, 0.294], [-3.106, 3.586, 0.294], [-1.553, 6.276, 0.294], [3.106, 3.586, 0.294], [0.0, 3.586, 0.294], [1.553, 0.897, 2.193], [-3.106, 3.586, 2.193], [-1.553, 6.276, 2.193], [3.106, 3.586, 2.193], [0.0, 3.586, 2.193], [-3.106, 5.38, 2.781], [-1.553, 2.69, 2.781], [0.0, 5.38, 2.781], [0.0, 0.0, 2.781], [1.553, 2.69, 2.781], [-3.109, 5.379, 4.672], [-1.55, 2.688, 4.674], [-0.002, 5.376, 4.672], [0.001, 0.003, 4.673], [1.559, 2.693, 4.671], [1.552, 0.903, 5.283], [-3.109, 3.582, 5.275], [-1.557, 6.277, 5.277], [3.11, 3.587, 5.293], [0.005, 3.581, 5.282], [-3.118, 3.574, 7.154], [-1.567, 6.276, 7.157], [0.012, 3.575, 7.166], [1.552, 0.915, 7.167], [3.122, 3.593, 7.183], [-3.126, 5.366, 7.759], [-0.024, 5.365, 7.762], [-1.554, 2.706, 7.784], [-6.19, 5.374, 7.791], [1.578, 2.706, 7.816], [-3.187, 5.322, 9.615], [-0.102, 5.324, 9.619], [-1.561, 2.73, 9.662], [-6.157, 5.367, 9.676], [1.656, 2.755, 9.72], [-3.209, 3.524, 10.269], [-1.654, 6.233, 10.279], [3.255, 3.667, 10.314], [0.039, 3.563, 10.365], [1.589, 0.962, 10.375], [-0.098, 1.836, 12.094], [-2.711, 6.356, 12.243], [0.97, 5.457, 12.284], [-1.41, 4.095, 13.056], [-5.049, 4.979, 13.078], [2.235, 3.214, 13.094], [0.378, 3.581, 14.794], [-3.218, 4.499, 14.803], [4.003, 2.683, 14.826], [-0.895, 5.837, 15.631], [-1.944, 2.249, 15.624], [1.665, 1.346, 15.625], [-5.043, 4.939, 17.829], [-1.42, 4.043, 17.827], [2.201, 3.147, 17.825], [0.91, 5.389, 17.825], [-0.128, 1.801, 17.827], [-2.718, 6.285, 17.824], [-3.234, 4.49, 20.028], [0.389, 3.594, 20.028], [4.012, 2.696, 20.025], [-0.905, 5.835, 20.834], [-1.94, 2.248, 20.831], [1.685, 1.352, 20.833], [0.909, 5.389, 22.583], [-0.128, 1.8, 22.577], [-2.714, 6.284, 22.583], [-1.42, 4.039, 23.369], [2.202, 3.146, 23.363], [-5.047, 4.941, 23.37]]}, "structure_relaxed_in_r2scan": {"lattice_angstrom": [[4.659, 2.69, 0.0], [-6.212, 5.38, 0.0], [0.584, -1.376, 41.26]], "species": ["Ge", "Ge", "Ge", "Ge", "Ge", "Ge", "Zr", "Zr", "Zr", "Ge", "Ge", "Ge", "Al", "Al", "Al", "Al", "Al", "N", "N", "N", "N", "N", "Al", "Al", "Al", "Al", "Al", "N", "N", "N", "N", "N", "Al", "Al", "Al", "Al", "Al", "N", "N", "N", "N", "N", "Al", "Al", "Al", "Al", "Al", "N", "N", "N", "N", "N", "Al", "Al", "Al", "Al", "Al", "N", "N", "N", "N", "N", "Al", "Al", "Al", "Al", "Al", "N", "N", "N", "N", "N", "Al", "Al", "Al", "Al", "Al", "N", "N", "N", "N", "N", "Al", "Al", "Al", "Al", "Al", "N", "N", "N", "N", "N", "Al", "Al", "Al", "Al", "Al", "N", "N", "N", "N", "N", "Zr", "Zr", "Zr", "Ge", "Ge", "Ge", "Ge", "Ge", "Ge", "Zr", "Zr", "Zr", "Ge", "Ge", "Ge", "Ge", "Ge", "Ge", "Zr", "Zr", "Zr", "Ge", "Ge", "Ge", "Ge", "Ge", "Ge", "Zr", "Zr", "Zr"], "cartesian_positions_angstrom": [[-1.481, 7.226, -15.704], [1.11, 2.749, -15.702], [-3.806, 5.881, -15.707], [-0.187, 4.981, -15.703], [-2.511, 3.64, -15.687], [-1.216, 1.401, -15.688], [2.886, 2.279, -13.521], [-4.361, 4.066, -13.521], [-0.668, 3.208, -13.474], [-2.052, 5.402, -12.634], [0.547, 0.911, -12.633], [1.732, 4.602, -12.452], [1.539, 2.719, -10.326], [0.023, 5.356, -10.334], [-1.636, 2.641, -10.284], [-3.048, 5.397, -10.239], [0.047, 0.043, -10.238], [-0.053, 3.558, -9.724], [-1.49, 6.312, -9.662], [1.615, 0.934, -9.656], [-3.128, 3.61, -9.643], [3.114, 3.553, -9.645], [-0.008, 3.583, -7.791], [-1.526, 6.287, -7.76], [1.576, 0.915, -7.756], [-3.108, 3.595, -7.755], [3.112, 3.579, -7.756], [-1.552, 2.689, -7.178], [0.008, 5.37, -7.171], [1.548, 2.703, -7.17], [-3.086, 5.392, -7.166], [-6.192, 5.39, -7.166], [-3.098, 5.385, -5.268], [-1.549, 2.692, -5.276], [0.004, 5.376, -5.272], [0.008, 0.004, -5.269], [1.552, 2.695, -5.272], [1.559, 0.902, -4.678], [-3.103, 3.588, -4.682], [-1.545, 6.279, -4.678], [3.109, 3.589, -4.682], [0.001, 3.587, -4.676], [1.553, 0.897, -2.781], [-3.106, 3.586, -2.781], [-1.553, 6.276, -2.781], [3.106, 3.586, -2.781], [0.0, 3.586, -2.781], [-3.106, 5.38, -2.193], [-1.553, 2.69, -2.193], [0.0, 5.38, -2.193], [0.0, 0.0, -2.193], [1.553, 2.69, -2.193], [-3.106, 5.38, -0.294], [-1.553, 2.69, -0.294], [0.0, 5.38, -0.294], [0.0, 0.0, -0.294], [1.553, 2.69, -0.294], [1.553, 0.897, 0.294], [-3.106, 3.586, 0.294], [-1.553, 6.276, 0.294], [3.106, 3.586, 0.294], [0.0, 3.586, 0.294], [1.553, 0.897, 2.193], [-3.106, 3.586, 2.193], [-1.553, 6.276, 2.193], [3.106, 3.586, 2.193], [0.0, 3.586, 2.193], [-3.106, 5.38, 2.781], [-1.553, 2.69, 2.781], [0.0, 5.38, 2.781], [0.0, 0.0, 2.781], [1.553, 2.69, 2.781], [-3.112, 5.376, 4.679], [-1.554, 2.685, 4.682], [-0.006, 5.374, 4.679], [-0.002, -0.001, 4.681], [1.556, 2.69, 4.68], [1.55, 0.899, 5.274], [-3.112, 3.58, 5.267], [-1.56, 6.272, 5.269], [3.108, 3.585, 5.283], [0.001, 3.58, 5.273], [-3.123, 3.57, 7.163], [-1.571, 6.269, 7.166], [0.006, 3.571, 7.173], [1.548, 0.905, 7.175], [3.118, 3.587, 7.191], [-3.129, 5.36, 7.747], [-0.027, 5.362, 7.748], [-1.56, 2.702, 7.762], [-6.196, 5.366, 7.77], [1.57, 2.698, 7.784], [-3.184, 5.324, 9.63], [-0.099, 5.32, 9.63], [-1.561, 2.716, 9.664], [-6.167, 5.364, 9.681], [1.643, 2.739, 9.71], [-3.201, 3.519, 10.237], [-1.648, 6.231, 10.25], [3.229, 3.647, 10.265], [0.036, 3.554, 10.313], [1.579, 0.951, 10.326], [-0.079, 1.837, 12.109], [-2.672, 6.374, 12.27], [1.03, 5.489, 12.295], [-1.36, 4.113, 13.028], [-5.017, 4.994, 13.043], [2.246, 3.221, 13.092], [0.387, 3.61, 14.794], [-3.196, 4.523, 14.79], [4.023, 2.71, 14.81], [-0.886, 5.872, 15.616], [-1.937, 2.278, 15.613], [1.685, 1.376, 15.607], [-5.032, 4.958, 17.823], [-1.41, 4.064, 17.822], [2.207, 3.163, 17.818], [0.925, 5.409, 17.81], [-0.12, 1.821, 17.808], [-2.703, 6.304, 17.808], [-3.224, 4.51, 20.02], [0.4, 3.612, 20.018], [4.023, 2.715, 20.018], [-0.895, 5.854, 20.833], [-1.931, 2.268, 20.831], [1.693, 1.371, 20.832], [0.917, 5.404, 22.58], [-0.121, 1.815, 22.573], [-2.707, 6.299, 22.58], [-1.412, 4.056, 23.345], [2.209, 3.162, 23.342], [-5.039, 4.956, 23.346]]}}], "notes_on_the_results": {"notes": ["the search could add or remove atoms at the chemical potentials given, as if from a reservoir, and the interface energy includes what that gained; had the two crystals been their only source, with pure elements left over, the same cells would give 2.03 J/m², or less if those elements reacted in turn"]}, "run_times": ["structure search with the learned potential PET-MAD (132 atoms): 531 s on 16 vCPUs (AMD EPYC).", "r²SCAN relaxation in our DFT code (132 atoms): 184 s on 16 vCPUs (Intel Xeon).", "r²SCAN single point in our DFT code (132 atoms): 407 s on 16 vCPUs (AMD EPYC)."]}